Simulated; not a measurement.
{"formula": "AuIn4S3", "space_group": "Pmmn", "property": "plasma frequency and Fermi velocity", "method": {"name": "r²SCAN+rVV10", "program": "The DFT code and BoltzTraP2 26.3.1", "known_error": "In our tests on 28 metals, its plasma frequencies missed the measured ones by 13% in the median and were mostly too high, most of all in the magnets Fe and FeSn, at 1.7 and 2.6 times the measured."}, "notes": ["BoltzTraP2 interpolated the bands from 1656 irreducible k-points. The sums over the Fermi surface are at 300 K, without spin–orbit coupling. The plasma frequency is Drude's, unscreened. All electrons are taken to have one mean free path λ, which isn't calculated. Correlations that make electrons heavier are left out."], "values": {"plasma_frequency_eV": 2.47, "rms_fermi_velocity_1e5_m_per_s": 5.23, "resistivity_times_mean_free_path_1e-16_ohm_m2": 44.1, "lowest_plasma_frequency_eV": 1.01, "highest_plasma_frequency_eV": 3.28, "resistivity_times_mean_free_path_along_best_axis_1e-16_ohm_m2": 24.1, "resistivity_times_mean_free_path_along_worst_axis_1e-16_ohm_m2": 277}, "structure": {"origin_choice": 2, "cell": {"a": 5.536, "b": 7.83, "c": 8.949}, "sites": [["Au", "2a", 0.25, 0.25, 0.096], ["In", "2a", 0.25, 0.25, 0.7995], ["In", "2b", 0.25, 0.75, 0.9258], ["In", "4e", 0.25, 0.0537, 0.3513], ["S", "2b", 0.25, 0.75, 0.2447], ["S", "4e", 0.25, 0.5127, 0.6306]], "relaxed_in": "r²SCAN+rVV10", "starting_structure": "a calculated one from the Alexandria database"}, "ground_state": {"method": "r²SCAN+rVV10", "program": "dft", "energy_above_hull_meV_per_atom": 122, "magnetic_order": "none"}, "notes_on_the_results": {"notes": ["The plasma frequency is 3.28 eV along a, 2.54 along b and 1.01 along c, with a root mean square of 2.47. On their own k-mesh, these sums have 0.21 states per eV and atom at the Fermi level.", "The resistivity times λ is 24.1 × 10⁻¹⁶ Ω m² along a, 43.6 along b and 277 along c, with a harmonic mean of 44.1.", "The remaining notes are on the crystal's structure and ground state.", "The crystal's relaxation began in space group Pmn2_1 with 16 atoms in the primitive cell, and ended within 0.03 Å of the higher symmetry of space group Pmmn."]}, "run_times": {"this_property": ["r²SCAN+rVV10 single point with band energies, 10 runs (16 atoms, 120 k-points): from 13 s (bands at 45 k-points) to 54 s (bands at 828 k-points) on 16 vCPUs (AMD EPYC), summing to 5.8 min.", "BoltzTraP2, band interpolation and Boltzmann transport, 5 runs (16 atoms): from 3 s (5 bands, 45 irreducible k-points) to 19 s (6 bands, 1,656 irreducible k-points) on 4 vCPUs (AMD EPYC), summing to 35 s.", "Together these used 95 vCPU-minutes."]}}